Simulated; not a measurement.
{"formula": "CaGaAl", "space_group": "P-6m2", "property": "electric field gradients and quadrupole couplings", "method": {"name": "r²SCAN", "program": "dft", "known_error": "In our tests on 74 crystals, 83 quadrupole couplings of various elements lay typically 10% from the measured ones, and within 25% four times in five, though small ones can be far off."}, "notes": ["The gradients are for atoms at rest. Vzz is the tensor's principal value of largest size. A coupling is the size of eQVzz/h, for the isotope's tabulated quadrupole moment Q (Stone, IAEA, INDC(NDS)-0833, 2021)."], "caution": "Some of these results are doubtful; see the notes after them.", "values": {"sites": {"Ca": {"Vzz_1e21_V_per_m2": 0.66, "asymmetry": 0.0, "isotope": "43Ca", "quadrupole_coupling_size_MHz": 0.655, "highest_NQR_line_MHz": 0.14}, "Ga": {"Vzz_1e21_V_per_m2": 8.95, "asymmetry": 0.0, "isotope": "69Ga", "quadrupole_coupling_size_MHz": 37.0, "highest_NQR_line_MHz": 18.5}, "Al": {"Vzz_1e21_V_per_m2": 2.35, "asymmetry": 0.0, "Vzz_axis": "along c", "isotope": "27Al", "quadrupole_coupling_size_MHz": 8.34, "highest_NQR_line_MHz": 2.5}}}, "structure": {"cell": {"a": 4.402, "c": 4.073}, "sites": [["Ca", "1a", 0, 0, 0], ["Ga", "1d", "1/3", "2/3", 0.5], ["Al", "1f", "2/3", "1/3", 0.5]], "relaxed_in": "r²SCAN", "starting_structure": "a calculated one from the Alexandria database"}, "ground_state": {"method": "r²SCAN", "program": "dft", "energy_above_hull_meV_per_atom": 41, "magnetic_order": "none"}, "notes_on_the_results": {"notes": ["By Löwdin's projections, Al's p orbital along the axis of Vzz holds 0.77 electrons, and the two across it 0.76 each on average. These counts move charge from anions to cations, so they compare only between sites with like neighbours, and to about 0.03 electron. In our tests an imbalance of under 0.2 electron followed the gradient poorly.", "At Ca and Ga, a coarser mesh of k-points may change the gradient by up to a quarter, or by 0.04 × 10²¹ V/m² where it is small.", "The remaining notes are on the crystal's structure and ground state.", "Another structure of this formula, one from Alexandria in space group Pnma, lies 40 meV per atom below the crystal."]}, "run_times": {"this_property": ["r²SCAN single point with electric field gradients (3 atoms, 17,500 k-points): 5 s on 16 vCPUs (AMD EPYC).", "r²SCAN single point with electric field gradients (3 atoms, 7,220 k-points): 26 s on 4 vCPUs (Intel Xeon).", "r²SCAN single point (3 atoms, 3,825 k-points): 18 s on 4 vCPUs (Intel Xeon).", "Together these used 4.3 vCPU-minutes."]}}